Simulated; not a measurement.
{"formula": "Bi2Fe2O7", "space_group": "Fd-3m", "property": "magnetic ground state among collinear orders", "method": {"name": "r²SCAN+U (U = 2.5 eV on Fe)", "program": "dft", "known_error": "On oxides and halides with a U in our tests, it told rightly whether a magnet has a net moment or is an antiferromagnet in 158 of 184, missed measured ordered moments by 0.3 μB on average, and gave an order to 10 of 11 that really have none. Its competing phases and elements may have used any of our builds. Put on one zero, their energies agreed within 0.13 meV per atom in nine of ten, but about one magnetic run in fifty ended in another state."}, "notes": ["The moments are spins alone, and a site's is that within a sphere whose radius is about 0.4 of its atom's shortest bond.", "The values with spin–orbit coupling rest on a further run, with no atom moved and the spins started along c. All the others leave it out.", "The polarisation is averaged over about 0.1 eV."], "caution": "Some of these results are doubtful; see the notes after them.", "values": {"magnetic_order": "ferromagnetic", "kind_of_order_is_decided_in_this_method": false, "net_moment_μB_per_formula_unit": 8.0, "magnetisation_T": 0.69, "site_moments_μB": {"Fe": 3.61}, "spin_polarisation_at_fermi_level_percent": 100, "whole_band_gap_of_the_insulating_spin_eV": 1.79, "with_spin_orbit": {"sizes_of_spin_moments_μB": {"Fe": 3.61}, "net_spin_moment_μB_per_formula_unit": 7.99}, "without_it_on_the_same_k_points": {"sizes_of_spin_moments_μB": {"Fe": 3.61}, "net_spin_moment_μB_per_formula_unit": 8.0}, "list_of_orders": [{"order": "parallel spins", "energy_meV_per_magnetic_atom": 0}, {"order": "spins opposed in 1/4 of the Fe–Fe pairs at 3.63 Å and half at 6.28 Å", "energy_meV_per_magnetic_atom": 30}, {"order": "spins opposed in 1/3 of the Fe–Fe pairs at 3.63 Å and 2/3 at 6.28 Å", "energy_meV_per_magnetic_atom": 55}, {"order": "spins opposed in 2/3 of the Fe–Fe pairs at 3.63 Å and 1/3 at 6.28 Å", "energy_meV_per_magnetic_atom": 91}]}, "structure": {"origin_choice": 2, "cell": {"a": 10.253}, "sites": [["Bi", "16c", 0, 0, 0], ["Fe", "16d", 0.5, 0.5, 0.5], ["O", "8a", 0.125, 0.125, 0.125], ["O", "48f", 0.4251, 0.125, 0.125]], "relaxed_in": "r²SCAN+U (U = 2.5 eV on Fe)", "starting_structure": "a guess, made by putting other elements into another crystal's structure, and relaxing or resizing it with learned potentials"}, "ground_state": {"method": "r²SCAN+U", "program": "dft", "energy_above_hull_meV_per_atom": 138}, "notes_on_the_results": {"notes": ["By their coarse meshes of k-points, the list's energies can be several meV off.", "The search of magnetic orders also led to another form, with space group R3m and 12.33 Å³ per atom, which is 4 meV per atom lower. That form is ferromagnetic, with moments of up to 3.67 μB within atomic spheres.", "The magnetic order is undecided, since the lowest states are too close to rank with confidence. One of them has opposed spins and no net moment, and the values are for another.", "This is the lowest state, but for one that is told of below, found from 14 collinear starts. The list's distances and energies, per Fe, are from rougher runs with fewer k-points, on the structure relaxed from parallel spins. With the two compared states relaxed and with the full k-points, the best other state lies 0.1 meV per Fe lower. That is so slight that parallel spins are shown by convention. The list leaves out further states, from +129 up.", "The best other state, which lay at +30 meV per Fe in the rougher runs, has relaxed into a structure that differs from the ground state's by a strain of up to 1.6% and shifts of up to 0.06 Å. A start with parallel spins that is relaxed from there ends in another form, 4 meV per atom below the one whose results are given here. So the difference between the orders holds a change of structure, and isn't only a coupling of the spins.", "The Fe ions lie on a symmetry axis and, by a rough count from the net moment, may have their d level partly filled. Uniform strains that split it led to no clearly lower state, but no run started from a Jahn–Teller distortion that alternates from ion to ion. So r²SCAN+U could have missed a gap that needs such a distortion, or an order of the orbitals or charges.", "The electrons with a U may settle in several states, and this is the lowest that a search found in this cell.", "It is a half-metal, with its gap in the minority spin.", "The crystal comes out as a metal with its U, which suits insulators: a U favours moments, and an order of charges or orbitals that would open a gap can be missed."]}}